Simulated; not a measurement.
{"formula": "Li2BaSrAsP", "space_group": "P3m1", "property": "spin–orbit splittings at the band edges", "method": {"name": "r²SCAN with spin–orbit coupling", "program": "dft", "known_error": "In our tests on 11 semiconductors with no atom heavier than tellurium, r²SCAN's split-off energies were typically 5% under the measured ones (in Carrier and Wei, arXiv:cond-mat/0403409), while its gaps are usually too narrow, and its spin splittings have had only one test against measurement (Sakano et al., arXiv:1205.3005)."}, "notes": ["The bands, and so the gap, were made self-consistent with spin–orbit coupling, with no atom moved.", "The remaining notes are on the crystal's structure and ground state.", "The gap in r²SCAN is typically 20 to 30% too narrow, by our tests."], "values": {"r²SCAN_gap_without_the_coupling_eV": 1.34, "r²SCAN_gap_with_the_coupling_eV": 1.28, "valence_top_at": "Γ", "conduction_bottom_at": "M", "valence_split_off_energy_eV": 0.19, "valence_spin_splitting_meV": 0, "valence_spin_splitting_coefficient_α_eV_Å": "under 0.05", "conduction_spin_splitting_meV": 0, "conduction_spin_splitting_coefficient_α_eV_Å": "under 0.05"}, "structure": {"cell": {"a": 4.507, "c": 8.418}, "sites": [["Li", "1a", 0, 0, 0], ["Li", "1b", "1/3", "2/3", 0.4518], ["Ba", "1c", "2/3", "1/3", 0.7298], ["Sr", "1c", "2/3", "1/3", 0.2225], ["As", "1a", 0, 0, 0.4618], ["P", "1b", "1/3", "2/3", 0.9909]], "relaxed_in": "r²SCAN", "starting_structure": "a calculated one from the Open Quantum Materials Database"}, "ground_state": {"method": "r²SCAN", "program": "dft", "energy_above_hull_meV_per_atom": 9, "magnetic_order": "none"}, "notes_on_the_results": {"notes": ["Without the coupling, the valence edge at Γ has three levels within 6.1 meV. With it, the second pair of levels there lies 4.5 meV lower than the first, and the third 190 meV lower. That fits one threefold level which the crystal field has split, with a split-off energy of 188 meV, though the levels' orbitals weren't examined.", "Without the coupling, the conduction edge isn't a threefold level that lies clear of the other bands, so it gets no split-off energy.", "Spins at the valence edge: the band's two branches lie within 1 meV of each other. Near Γ they have no splitting that is linear in k, or one with a coefficient under 0.05 eV Å.", "Spins at the conduction edge: the band's two branches lie within 1 meV of each other. Near M they have no splitting that is linear in k, or one with a coefficient under 0.05 eV Å. The fit gives about 0.030, which is too small to be resolved here."]}, "run_times": {"this_property": ["r²SCAN+SOC single point with band energies (6 atoms, 75 k-points, with a search for the band edges over many further k-points): 14 s on 16 vCPUs (Intel Xeon)."]}}